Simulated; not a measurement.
{"formula": "CsRb2Cu3As2", "space_group": "R-3m", "property": "refractive index and optical absorption", "method": {"name": "r²SCAN+rVV10 by independent particles, moved to HSE06's gap, without excitons, local fields, phonons or spin–orbit coupling", "program": "dft", "known_error": "In our tests on 54 crystals with direct gaps over 1.2 eV, it missed the refractive index measured below the gap by 3% on average, while Abbe numbers were about a quarter too high, and absorption near the edge was often only half the measured."}, "notes": ["The onsets share the error of HSE06's gap. In our tests on 80 compounds of Cu or Ag, HSE06 missed the measured gap by 0.35 eV on average, and was usually too narrow.", "Coordinates of k are in the reciprocal axes of the conventional cell.", "The remaining notes are on the crystal's structure and ground state.", "The gap in r²SCAN+rVV10 is typically 20 to 30% too narrow, by our tests."], "caution": "Some of these results are doubtful; see the notes after them.", "values": {"refractive_index_at_long_wavelengths": 2.6, "electronic_permittivity": 6.75, "refractive_index_at_589_nm": 3.21, "refractive_index_at_589_nm_by_polarisation": {"across c": 3.34, "along c": 2.93}, "birefringence_at_long_wavelengths": 0.106, "birefringence_at_589_nm": 0.414, "abbe_number": null, "onset_of_direct_absorption_at_1_per_μm_eV": 2.06, "onset_above_band_gap_eV": 0.05, "onset_of_direct_absorption_at_10_per_μm_eV": 2.44, "direct_absorption_at_589_nm_per_μm": 1.7, "efficiency_of_an_ideal_solar_cell_0.5_μm_thick_by_direct_absorption_percent": 21.1}, "structure": {"cell": {"a": 5.994, "c": 20.87}, "sites": [["Cs", "3a", 0, 0, 0], ["Rb", "6c", 0, 0, 0.4111], ["Cu", "9d", 0.5, 0, 0.5], ["As", "6c", 0, 0, 0.2413]], "relaxed_in": "r²SCAN+rVV10", "starting_structure": "a calculated one from the Open Quantum Materials Database"}, "ground_state": {"method": "r²SCAN+rVV10", "program": "dft", "energy_above_hull_meV_per_atom": 0, "magnetic_order": "none"}, "notes_on_the_results": {"notes": ["Every transition is moved up by 0.51 eV, which makes the least direct gap 2.00 eV, as in HSE06. That is also its band gap.", "The transition across r²SCAN+rVV10's least direct gap, at the zone-boundary point k = (0, 0.5, 1), is weak: its Kane energy 2|p|²/m is 0.55 eV, as a mean over polarisations (0.52 across c and 0.59 along c). The first transition at that point whose mean Kane energy is 1 eV or more lies 0.46 eV higher.", "The polarisations' onsets lie close together: their spread, from where one reaches 1 per μm to where all do, is 0.02 eV.", "Up to 9 eV, the mean ε₂, smoothed by 0.1 eV, has peaks of 8.8 at 3.2 eV, 8.6 at 4.1 eV and 5.6 at 6.4 eV.", "Light of 589 nm lies above the direct gap, so the index there is the real part of a complex one, which we haven't tested and which can change fast with the wavelength. The mean index rises by 0.4832 from 656 to 486 nm, for an Abbe number of 4.6, which doesn't count, since the crystal absorbs at or near those wavelengths.", "Sunlight (AM1.5G) offers 14.6 mA/cm² above the band gap of 2.00 eV, of which a film 500 nm thick on a mirror, with no reflection at its front, absorbs 13.5. With only the radiative loss of a perfect absorber with that gap, a film's efficiency would be 21.1%."]}, "run_times": {"this_property": ["HSE06 single point with band energies (8 atoms, 108 k-points, bands at 3 k-points): 31 s on 16 vCPUs (Intel Xeon).", "r²SCAN+rVV10 single point with independent-particle optics (8 atoms, 108 k-points, 97 bands, k·p interpolation between the k-points): 50 s on 4 vCPUs (Intel Xeon).", "r²SCAN+rVV10 single point with independent-particle optics (8 atoms, 108 k-points, 1 k-point for the optics, 13 empty bands): 32 s on 4 vCPUs (Intel Xeon).", "Together these used 14 vCPU-minutes."]}}